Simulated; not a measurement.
{"series": "One layer on WSi₂N₄, antiparallel, on a common lattice", "what_changes": "the upper layer", "about": "These values are gathered from the members' own records, and the series may have further members that aren't given here. A pair of members is compared in the methods that have both. The methods disagree on it if two put it in opposite orders, each by more than any stated margin, and it's otherwise too close to tell if one is within that margin. Signs are counted likewise. A percentage is null where the mean size is within the margin. Agreement between methods doesn't show that they're right.", "quantities": [{"quantity": "the size of the change in the potential's step between the two hollow stackings, in mV", "methods_and_checks": ["Plane-wave PAW DFT in VASP, for free-standing layers with static nuclei, each in its method's own structure. Any values in HSE06 or the RPA are instead single points on the r²SCAN+rVV10 structures. Each layer's type of structure is assumed, and it may never have been made in that form. r²SCAN+rVV10's steps are 10% off measured ones in bilayers and 20% in thicker stacks, for BN and dichalcogenides. It puts MoS₂'s above those of WS₂, MoSe₂ and WSe₂, where the one study of all four puts it lowest. Barriers, binding energies and gaps weren't checked against measurements, and the one wall's width that was is 51% too large. "], "members": [{"member": "MoSiGeN₄ (N–Ge–N–Mo–N–Si–N from the bottom)", "r²SCAN+rVV10": 81.2, "LDA": 100.5, "HSE06-D3(BJ)": 81.3}, {"member": "MoSiGeN₄ (N–Si–N–Mo–N–Ge–N from the bottom)", "r²SCAN+rVV10": 0.8, "LDA": 0.4, "HSE06-D3(BJ)": 0.9}, {"member": "WSiGeN₄ (N–Ge–N–W–N–Si–N from the bottom)", "r²SCAN+rVV10": 84.4, "LDA": 101.4, "HSE06-D3(BJ)": 83.7}, {"member": "WSiGeN₄ (N–Si–N–W–N–Ge–N from the bottom)", "r²SCAN+rVV10": 0.5, "LDA": 0.1, "HSE06-D3(BJ)": 0.8}], "agreement": {"margin": 1.0, "all methods": {"on_each_member's_sign": {"agree": 2, "disagree": 0, "too_close_to_tell": 2}, "on_each_pair's_order": {"agree": 4, "disagree": 0, "too_close_to_tell": 2}}, "LDA against r²SCAN+rVV10": {"on_each_member's_sign": {"agree": 2, "disagree": 0, "too_close_to_tell": 2}, "on_each_pair's_order": {"agree": 4, "disagree": 0, "too_close_to_tell": 2}, "mean_difference": 8.88, "mean_absolute_difference_as_percent_of_the_mean_size": 22.2, "mean_absolute_difference_in_changes_between_members_as_percent_of_their_mean_size": 23.0}, "HSE06-D3(BJ) against r²SCAN+rVV10": {"on_each_member's_sign": {"agree": 2, "disagree": 0, "too_close_to_tell": 2}, "on_each_pair's_order": {"agree": 5, "disagree": 0, "too_close_to_tell": 1}, "mean_difference": -0.05, "mean_absolute_difference_as_percent_of_the_mean_size": 0.7, "mean_absolute_difference_in_changes_between_members_as_percent_of_their_mean_size": 0.9}}}, {"quantity": "the barrier to sliding out of the lower hollow, in meV per cell"}, {"quantity": "the binding energy, in meV/Å²"}, {"quantity": "the spacing in the lower hollow, in Å", "methods_and_checks": ["Plane-wave PAW DFT in VASP, for free-standing layers with static nuclei, each in its method's own structure. Any values in HSE06 or the RPA are instead single points on the r²SCAN+rVV10 structures. Each layer's type of structure is assumed, and it may never have been made in that form. r²SCAN+rVV10's steps are 10% off measured ones in bilayers and 20% in thicker stacks, for BN and dichalcogenides. It puts MoS₂'s above those of WS₂, MoSe₂ and WSe₂, where the one study of all four puts it lowest. Barriers, binding energies and gaps weren't checked against measurements, and the one wall's width that was is 51% too large. "], "members": [{"member": "MoSiGeN₄ (N–Ge–N–Mo–N–Si–N from the bottom)", "r²SCAN+rVV10": 2.841, "LDA": 2.8}, {"member": "MoSiGeN₄ (N–Si–N–Mo–N–Ge–N from the bottom)", "r²SCAN+rVV10": 2.884, "LDA": 2.828}, {"member": "WSiGeN₄ (N–Ge–N–W–N–Si–N from the bottom)", "r²SCAN+rVV10": 2.84, "LDA": 2.801}, {"member": "WSiGeN₄ (N–Si–N–W–N–Ge–N from the bottom)", "r²SCAN+rVV10": 2.879, "LDA": 2.828}, {"member": "WSi₂N₄", "r²SCAN+rVV10": 2.897, "LDA": 2.85}], "agreement": {"margin": 0.005, "all methods": {"on_each_member's_sign": {"agree": 5, "disagree": 0}, "on_each_pair's_order": {"agree": 8, "disagree": 0, "too_close_to_tell": 2}}, "LDA against r²SCAN+rVV10": {"on_each_member's_sign": {"agree": 5, "disagree": 0}, "on_each_pair's_order": {"agree": 8, "disagree": 0, "too_close_to_tell": 2}, "mean_difference": -0.0468, "mean_absolute_difference_as_percent_of_the_mean_size": 1.6, "mean_absolute_difference_in_changes_between_members_as_percent_of_their_mean_size": 28.0}}}, {"quantity": "the gap in the hollow that is lower in r²SCAN+rVV10, in eV", "methods_and_checks": ["Plane-wave PAW DFT in VASP, for free-standing layers with static nuclei, each in its method's own structure. Any values in HSE06 or the RPA are instead single points on the r²SCAN+rVV10 structures. Each layer's type of structure is assumed, and it may never have been made in that form. r²SCAN+rVV10's steps are 10% off measured ones in bilayers and 20% in thicker stacks, for BN and dichalcogenides. It puts MoS₂'s above those of WS₂, MoSe₂ and WSe₂, where the one study of all four puts it lowest. Barriers, binding energies and gaps weren't checked against measurements, and the one wall's width that was is 51% too large. "], "members": [{"member": "MoSiGeN₄ (N–Ge–N–Mo–N–Si–N from the bottom)", "r²SCAN+rVV10": 0.805, "LDA": 0.679, "HSE06": 1.174}, {"member": "MoSiGeN₄ (N–Si–N–Mo–N–Ge–N from the bottom)", "r²SCAN+rVV10": 1.436, "LDA": 1.311, "HSE06": 1.823}, {"member": "WSiGeN₄ (N–Ge–N–W–N–Si–N from the bottom)", "r²SCAN+rVV10": 1.404, "LDA": 1.214, "HSE06": 1.847}, {"member": "WSiGeN₄ (N–Si–N–W–N–Ge–N from the bottom)", "r²SCAN+rVV10": 1.98, "LDA": 1.799, "HSE06": 2.424}, {"member": "WSi₂N₄", "r²SCAN+rVV10": 2.211, "LDA": 2.013, "HSE06": 2.689}], "agreement": {"margin": 0.02, "all methods": {"on_each_member's_sign": {"agree": 5, "disagree": 0}, "on_each_pair's_order": {"agree": 9, "disagree": 1}}, "LDA against r²SCAN+rVV10": {"on_each_member's_sign": {"agree": 5, "disagree": 0}, "on_each_pair's_order": {"agree": 10, "disagree": 0}, "mean_difference": -0.164, "mean_absolute_difference_as_percent_of_the_mean_size": 10.5, "mean_absolute_difference_in_changes_between_members_as_percent_of_their_mean_size": 6.2}, "HSE06 against r²SCAN+rVV10": {"on_each_member's_sign": {"agree": 5, "disagree": 0}, "on_each_pair's_order": {"agree": 9, "disagree": 1}, "mean_difference": 0.424, "mean_absolute_difference_as_percent_of_the_mean_size": 27.1, "mean_absolute_difference_in_changes_between_members_as_percent_of_their_mean_size": 8.1}}}]}